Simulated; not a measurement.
{"formula": "Sr2Ca2Mn3TiO12", "space_group": "Pm", "property": "electric field gradients and quadrupole couplings", "method": {"name": "r²SCAN+U (U = 1.7 eV on Mn and 1.4 eV on Ti)", "program": "dft", "known_error": "In our tests on 74 crystals, none a known magnet or with a U, 83 quadrupole couplings lay typically 10% from the measured ones, but small ones can be far off, and in four salts with nearly degenerate d orbitals Fe's Mössbauer splittings were mostly 1.6 to 3 times too large."}, "notes": ["The gradients are for atoms at rest. Vzz is the tensor's principal value of largest size. A coupling is the size of eQVzz/h, for the isotope's tabulated quadrupole moment Q (Stone, IAEA, INDC(NDS)-0833, 2021). A site's number counts its element's sites in the structure's order.", "The gradients are those of the magnetic state, whose order, uneven filling of the orbitals or slight distortion can give a site a gradient or an asymmetry that the structure's symmetry forbids. Where it makes a site's atoms differ, the largest is given. An NQR line leaves out the hyperfine field of that order, which would split it.", "The remaining notes are on the crystal's structure and ground state.", "In our tests on oxides, the gap in r²SCAN with a U missed measured ones by 0.5 eV on average, and was about as often too wide as too narrow.", "r²SCAN+U can choose the wrong magnetic order, or give one to a crystal that really has none."], "caution": "Some of these results are doubtful; see the notes after them.", "structure": {"cell": {"a": 7.58, "b": 7.583, "c": 7.582, "beta": 90.05}, "sites": [["Sr", "1a", 0.0003, 0, 0.0001], ["Sr", "1a", 0.5037, 0, 0.5072], ["Sr", "1b", -0.0123, 0.5, -0.0005], ["Sr", "1b", 0.4829, 0.5, 0.0015], ["Ca", "1a", 0.0154, 0, 0.5047], ["Ca", "1a", 0.4929, 0, 1.0009], ["Ca", "1b", -0.0017, 0.5, 0.5073], ["Ca", "1b", 0.4864, 0.5, 0.5083], ["Mn", "2c", 0.2457, 0.2508, 0.2558], ["Mn", "2c", 0.2452, 0.2504, 0.7515], ["Mn", "2c", 0.7457, 0.2494, 0.7514], ["Ti", "2c", 0.746, 0.2494, 0.2569], ["O", "1a", 0.2659, 0, 0.2779], ["O", "1a", 0.2555, 0, 0.7286], ["O", "1a", 0.7152, 0, 0.2214], ["O", "1a", 0.7221, 0, 0.7913], ["O", "1b", 0.2204, 0.5, 0.2335], ["O", "1b", 0.2307, 0.5, 0.7716], ["O", "1b", 0.7686, 0.5, 0.289], ["O", "1b", 0.7609, 0.5, 0.7104], ["O", "2c", 0.0003, 0.2287, 0.2379], ["O", "2c", 0.2177, 0.2741, 0.5041], ["O", "2c", 0.2743, 0.2245, 0.0026], ["O", "2c", 0.4911, 0.2768, 0.2803], ["O", "2c", 0.495, 0.2689, 0.7249], ["O", "2c", 0.7289, 0.279, -0.0016], ["O", "2c", 0.7723, 0.2107, 0.5083], ["O", "2c", 0.9967, 0.2373, 0.7716]], "relaxed_in": "r²SCAN+U (U = 1.7 eV on Mn and 1.4 eV on Ti)", "starting_structure": "a calculated one from the Materials Project"}, "values": {"sites": {"Sr1": {"Vzz_1e21_V_per_m2": 5.68, "asymmetry": 0.1, "isotope": "87Sr", "quadrupole_coupling_size_MHz": 41.9, "highest_NQR_line_MHz": 6.98}, "Sr2": {"Vzz_1e21_V_per_m2": 2.58, "asymmetry": 0.34, "isotope": "87Sr", "quadrupole_coupling_size_MHz": 19.0, "highest_NQR_line_MHz": 3.14}, "Sr3": {"Vzz_1e21_V_per_m2": 2.46, "asymmetry": 0.29, "isotope": "87Sr", "quadrupole_coupling_size_MHz": 18.1, "highest_NQR_line_MHz": 3.0}, "Sr4": {"Vzz_1e21_V_per_m2": 4.48, "asymmetry": 0.16, "isotope": "87Sr", "quadrupole_coupling_size_MHz": 33.0, "highest_NQR_line_MHz": 5.49}, "Ca1": {"Vzz_1e21_V_per_m2": 2.11, "asymmetry": 0.26, "isotope": "43Ca", "quadrupole_coupling_size_MHz": 2.08, "highest_NQR_line_MHz": 0.442}, "Ca2": {"Vzz_1e21_V_per_m2": -3.31, "asymmetry": 0.03, "isotope": "43Ca", "quadrupole_coupling_size_MHz": 3.26, "highest_NQR_line_MHz": 0.699}, "Ca3": {"Vzz_1e21_V_per_m2": -2.89, "asymmetry": 0.02, "isotope": "43Ca", "quadrupole_coupling_size_MHz": 2.85, "highest_NQR_line_MHz": 0.611}, "Ca4": {"Vzz_1e21_V_per_m2": 3.47, "asymmetry": 0.03, "isotope": "43Ca", "quadrupole_coupling_size_MHz": 3.43, "highest_NQR_line_MHz": 0.734}, "Mn1": {"Vzz_1e21_V_per_m2": -3.83, "asymmetry": 0.2, "Vzz_axis": "towards a neighbouring O", "isotope": "55Mn", "quadrupole_coupling_size_MHz": 30.6, "highest_NQR_line_MHz": 9.09}, "Mn2": {"Vzz_1e21_V_per_m2": 0.63, "asymmetry": 0.63, "Vzz_axis": "at 81° to its shortest bond (to O)", "isotope": "55Mn", "quadrupole_coupling_size_MHz": 5.05, "highest_NQR_line_MHz": 1.42}, "Mn3": {"Vzz_1e21_V_per_m2": -3.52, "asymmetry": 0.13, "Vzz_axis": "towards a neighbouring O", "isotope": "55Mn", "quadrupole_coupling_size_MHz": 28.1, "highest_NQR_line_MHz": 8.4}, "Ti": {"Vzz_1e21_V_per_m2": -2.97, "asymmetry": 0.23, "isotope": "49Ti", "quadrupole_coupling_size_MHz": 17.7, "highest_NQR_line_MHz": 3.78}, "O1": {"Vzz_1e21_V_per_m2": 11.9, "asymmetry": 0.11, "isotope": "17O", "quadrupole_coupling_size_MHz": 7.34, "highest_NQR_line_MHz": 2.2}, "O2": {"Vzz_1e21_V_per_m2": 12.0, "asymmetry": 0.1, "isotope": "17O", "quadrupole_coupling_size_MHz": 7.41, "highest_NQR_line_MHz": 2.22}, "O3": {"Vzz_1e21_V_per_m2": 1.62, "asymmetry": 0.51, "isotope": "17O", "quadrupole_coupling_size_MHz": 1.0, "highest_NQR_line_MHz": 0.287}, "O4": {"Vzz_1e21_V_per_m2": 11.8, "asymmetry": 0.12, "isotope": "17O", "quadrupole_coupling_size_MHz": 7.31, "highest_NQR_line_MHz": 2.19}, "O5": {"Vzz_1e21_V_per_m2": 11.8, "asymmetry": 0.11, "isotope": "17O", "quadrupole_coupling_size_MHz": 7.33, "highest_NQR_line_MHz": 2.2}, "O6": {"Vzz_1e21_V_per_m2": 12.1, "asymmetry": 0.08, "isotope": "17O", "quadrupole_coupling_size_MHz": 7.48, "highest_NQR_line_MHz": 2.24}, "O7": {"Vzz_1e21_V_per_m2": 1.36, "asymmetry": 0.81, "isotope": "17O", "quadrupole_coupling_size_MHz": 0.841, "highest_NQR_line_MHz": 0.229}, "O8": {"Vzz_1e21_V_per_m2": 11.6, "asymmetry": 0.1, "isotope": "17O", "quadrupole_coupling_size_MHz": 7.19, "highest_NQR_line_MHz": 2.15}, "O9": {"Vzz_1e21_V_per_m2": 7.14, "asymmetry": 0.18, "isotope": "17O", "quadrupole_coupling_size_MHz": 4.42, "highest_NQR_line_MHz": 1.32}, "O10": {"Vzz_1e21_V_per_m2": 11.9, "asymmetry": 0.05, "isotope": "17O", "quadrupole_coupling_size_MHz": 7.36, "highest_NQR_line_MHz": 2.21}, "O11": {"Vzz_1e21_V_per_m2": 11.7, "asymmetry": 0.16, "isotope": "17O", "quadrupole_coupling_size_MHz": 7.26, "highest_NQR_line_MHz": 2.17}, "O12": {"Vzz_1e21_V_per_m2": 7.11, "asymmetry": 0.12, "isotope": "17O", "quadrupole_coupling_size_MHz": 4.4, "highest_NQR_line_MHz": 1.32}, "O13": {"Vzz_1e21_V_per_m2": 11.8, "asymmetry": 0.09, "isotope": "17O", "quadrupole_coupling_size_MHz": 7.29, "highest_NQR_line_MHz": 2.18}, "O14": {"Vzz_1e21_V_per_m2": 7.43, "asymmetry": 0.12, "isotope": "17O", "quadrupole_coupling_size_MHz": 4.6, "highest_NQR_line_MHz": 1.38}, "O15": {"Vzz_1e21_V_per_m2": 7.22, "asymmetry": 0.04, "isotope": "17O", "quadrupole_coupling_size_MHz": 4.47, "highest_NQR_line_MHz": 1.34}, "O16": {"Vzz_1e21_V_per_m2": 12.1, "asymmetry": 0.05, "isotope": "17O", "quadrupole_coupling_size_MHz": 7.51, "highest_NQR_line_MHz": 2.25}}}, "ground_state": {"method": "r²SCAN+U", "program": "dft", "energy_above_hull_meV_per_atom": 34, "magnetic_order": "antiferromagnetic"}, "notes_on_the_results": {"notes": ["By Löwdin's projections, Mn1's d orbitals hold 4.98 electrons, and dxy + dx²−y² − (dxz + dyz)/2 − dz² is −0.03, with z along the axis of Vzz; Mn2's d orbitals hold 4.98 electrons, and dxy + dx²−y² − (dxz + dyz)/2 − dz² is +0.01, with z along the axis of Vzz; Mn3's d orbitals hold 4.97 electrons, and dxy + dx²−y² − (dxz + dyz)/2 − dz² is −0.03, with z along the axis of Vzz. These counts move charge from anions to cations, so they compare only between sites with like neighbours, and to about 0.03 electron. A positive imbalance makes Vzz more positive, but uneven p orbitals, which aren't counted, often outweigh it.", "Where the asymmetry is near 1, Vzz's sign and axis say little."]}, "run_times": {"this_property": ["r²SCAN+U single point with electric field gradients (80 atoms, 48 k-points, spin-polarised): 3.0 min on 16 vCPUs (AMD EPYC).", "r²SCAN+U single point (80 atoms, 48 k-points, spin-polarised): 3.9 min on 16 vCPUs (AMD EPYC).", "Together these used 1.9 vCPU-hours."]}}